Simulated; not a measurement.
{"formula": "YCu2Zn", "space_group": "Pnma", "property": "electric field gradients and quadrupole couplings", "method": {"name": "r²SCAN", "program": "dft", "known_error": "In our tests on 74 crystals, 83 quadrupole couplings of various elements lay typically 10% from the measured ones, and within 25% four times in five, though small ones can be far off."}, "notes": ["The gradients are for atoms at rest. Vzz is the tensor's principal value of largest size. A coupling is the size of eQVzz/h, for the isotope's tabulated quadrupole moment Q (Stone, IAEA, INDC(NDS)-0833, 2021). A site's number counts its element's sites in the structure's order."], "caution": "Some of these results are doubtful; see the notes after them.", "values": {"sites": {"Y": {"Vzz_1e21_V_per_m2": 3.67, "asymmetry": 0.31}, "Cu1": {"Vzz_1e21_V_per_m2": -2.04, "asymmetry": 0.03, "Vzz_axis": "at 57° to its shortest bond (to Cu)", "isotope": "63Cu", "quadrupole_coupling_size_MHz": 10.8, "highest_NQR_line_MHz": 5.42}, "Cu2": {"Vzz_1e21_V_per_m2": 7.06, "asymmetry": 0.01, "Vzz_axis": "along c (towards a neighbouring Y)", "isotope": "63Cu", "quadrupole_coupling_size_MHz": 37.6, "highest_NQR_line_MHz": 18.8}, "Zn": {"Vzz_1e21_V_per_m2": -3.62, "asymmetry": 0.06, "isotope": "67Zn", "quadrupole_coupling_size_MHz": 10.7, "highest_NQR_line_MHz": 3.21}}}, "structure": {"cell": {"a": 6.939, "b": 4.08, "c": 9.364}, "sites": [["Y", "4c", 0.2253, 0.25, 0.182], ["Cu", "4c", 0.0704, 0.25, 0.8835], ["Cu", "4c", 0.2617, 0.25, 0.4713], ["Zn", "4c", 0.4472, 0.25, 0.8963]], "relaxed_in": "r²SCAN", "starting_structure": "a calculated one from the Alexandria database"}, "ground_state": {"method": "r²SCAN", "program": "dft", "energy_above_hull_meV_per_atom": 22, "magnetic_order": "none"}, "notes_on_the_results": {"notes": ["By Löwdin's projections, Cu1's d orbitals hold 9.74 electrons, and dxy + dx²−y² − (dxz + dyz)/2 − dz² is +0.01, with z along the axis of Vzz; Cu2's d orbitals hold 9.75 electrons, and dxy + dx²−y² − (dxz + dyz)/2 − dz² is +0.02, with z along the axis of Vzz. These counts move charge from anions to cations, so they compare only between sites with like neighbours, and to about 0.03 electron. A positive imbalance makes Vzz more positive, but uneven p orbitals, which aren't counted, often outweigh it.", "At Y and Zn, a coarser mesh of k-points may change the gradient by up to a quarter, or by 0.04 × 10²¹ V/m² where it is small."]}, "run_times": {"this_property": ["r²SCAN single point with electric field gradients, 2 runs (16 atoms): 19 s (360 k-points) and 32 s (700 k-points) on 16 vCPUs (AMD EPYC).", "r²SCAN single point (16 atoms, 360 k-points): 28 s on 16 vCPUs (AMD EPYC).", "Together these used 21 vCPU-minutes."]}}